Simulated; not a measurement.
{"material": "amorphous Sr₀.₆B₀.₄O₀.₇₃N₀.₃₁ on GaSb", "family": "amorphous insulators on silicon, germanium and other cubic channels", "design": {"channel": "GaSb", "host": "Sr", "guest": "B", "share": 0.4, "nitrogen": 0.3}, "what": "one periodic stack of amorphous Sr₀.₆B₀.₄O₀.₇₃N₀.₃₁ and GaSb(001), with two interfaces", "formula": "Ga48Sr51B34N30O69Sb40", "method": "A stack is periodic, with two abrupt interfaces on GaSb(001), and has no native oxide, interlayer, hydrogen or fixed charge. Both of the channel's faces end in Ga. The insulator has just enough extra anions to take the electrons of the faces' cut bonds. The insulator was melted and quenched between the faces by the learned potential PET-MAD, with every mass set to 25 u, under restraints that keep the channel whole, its back bonds free of anions, the anions apart and the film unpolarised. Then r²SCAN relaxed it for up to about eight steps at one k-point, with the channel's inner planes held, and lined up the two sides by the potentials at their atoms. The insulator's edges are medians over 6 cells of the glass alone, which PET-MAD quenched and r²SCAN relaxed. They are from PBE0 with 1/ε∞ of exact exchange, in one snapshot of PET-MAD's zero-point and 300 K vibrations. The channel's edges are HSE06's at r²SCAN's lattice, with the valence edge raised as spin–orbit coupling raises r²SCAN's. The code is our DFT code, but for the channel's lattice and spin–orbit shift and the glass's ε∞, which are VASP's.", "check_against_measurements": {"summary": "This method failed its check, against internal photoemission from one group on 12 channels and photoemission from seven groups on silicon. Between channels, a change in the insulator's conduction edge over the channel's valence edge was 0.68 eV off (root mean square), where 0.5 was allowed and predicting no change gives 0.70. A change of insulator was 0.69 eV off for electrons, against 0.64, and 0.87 for holes, against 0.92. Without silica, both were about twice as far off as predicting no change. Against internal photoemission, the conduction edges of insulators other than silica lay 0.5 eV too low on silicon, on average, and 0.5 eV too high on germanium. Barriers for holes were 0.7 eV too high on average, and Al₂O₃'s and HfO₂'s on silicon 0.9 to 2.3 eV too high. Nine of the alloy channels weren't compared, SiGe among them. The channel's gap, which the barrier for electrons subtracts, is unchecked, as are the density, the permittivity and the bonds.", "properties": {}}, "caveats": ["The potential feels no long-range field, and it sets where the ions near the interface end up, and so the interface's dipole. Melting eight pairs again in r²SCAN moved their mean barriers by up to 0.7 eV, and the standard errors leave that out.", "A stack has a gap if r²SCAN gives it over 0.3 eV at its one k-point. The others are averaged in, and the mean is unsound if they are the majority.", "By our own rule, a cell is partly crystallised if its cations' strongest Bragg peak is over half a perfect crystal's. Glassy ones have 0.15 to 0.4 of it, and some lie between.", "The hybrid's gaps of these glasses can miss those of real films by about 2 eV either way. Silica's is 9.9 eV against a measured 8.9 (Afanas'ev and Stesmans, 2000)."], "this_stack": {"electron_barrier_ev": 2.007, "hole_barrier_ev": 2.366, "r2scan_gap_at_one_k_point_ev": 1.117}, "mean_of_all_stacks": {"electron_barrier_ev": 1.733, "hole_barrier_ev": 2.643, "percent_with_a_gap": 80.0}, "partly_crystallised": false, "strongest_bragg_peak_of_the_cations": 0.093, "mean_atom_of_the_channel_faces": {"bonds_to_insulator_anions": 1.938, "bonds_to_insulator_cations": 0.125, "bonds_along_the_face": 0.0, "share_with_under_four_bonds": 0.125}, "largest_force_left_ev_angstrom": 0.304, "quench_ps": 13.8, "structure_from_learned_potential": {"lattice_angstrom": [[12.272, 0.0, 0.0], [0.0, 12.272, 0.0], [0.0, 0.0, 39.096]], "sites_fractional": [["Ga", 0.9991, 0.0134, 0.3891], ["Ga", 0.2915, 0.2653, 0.3868], ["Ga", 0.9877, 0.4525, 0.3975], ["Ga", 0.2276, 0.7429, 0.3909], ["Ga", 0.5125, 0.9502, 0.3983], ["Ga", 0.7615, 0.2709, 0.3983], ["Ga", 0.4588, 0.4845, 0.3921], ["Ga", 0.8141, 0.7873, 0.3987], ["Sb", 0.1298, 0.3653, 0.3531], ["Sb", 0.3964, 0.1062, 0.3563], ["Sb", 0.1274, 0.8863, 0.352], ["Sb", 0.358, 0.6226, 0.3504], ["Sb", 0.6202, 0.3791, 0.3581], ["Sb", 0.8659, 0.1349, 0.3531], ["Sb", 0.6482, 0.861, 0.3546], ["Sb", 0.892, 0.6218, 0.3606], ["Ga", 0.9986, 0.2488, 0.3137], ["Ga", 0.2575, 0.0057, 0.314], ["Ga", 0.0022, 0.7498, 0.3155], ["Ga", 0.2415, 0.4951, 0.3121], ["Ga", 0.5059, 0.2483, 0.3161], ["Ga", 0.7506, 0.0018, 0.314], ["Ga", 0.5001, 0.7475, 0.315], ["Ga", 0.7511, 0.503, 0.3178], ["Sb", 0.125, 0.125, 0.2747], ["Sb", 0.375, 0.375, 0.2747], ["Sb", 0.125, 0.625, 0.2747], ["Sb", 0.375, 0.875, 0.2747], ["Sb", 0.625, 0.125, 0.2747], ["Sb", 0.875, 0.375, 0.2747], ["Sb", 0.625, 0.625, 0.2747], ["Sb", 0.875, 0.875, 0.2747], ["Ga", 0.0, 0.0, 0.2354], ["Ga", 0.25, 0.25, 0.2354], ["Ga", 0.0, 0.5, 0.2354], ["Ga", 0.25, 0.75, 0.2354], ["Ga", 0.5, 0.0, 0.2354], ["Ga", 0.75, 0.25, 0.2354], ["Ga", 0.5, 0.5, 0.2354], ["Ga", 0.75, 0.75, 0.2354], ["Sb", 0.125, 0.375, 0.1962], ["Sb", 0.375, 0.125, 0.1962], ["Sb", 0.125, 0.875, 0.1962], ["Sb", 0.375, 0.625, 0.1962], ["Sb", 0.625, 0.375, 0.1962], ["Sb", 0.875, 0.125, 0.1962], ["Sb", 0.625, 0.875, 0.1962], ["Sb", 0.875, 0.625, 0.1962], ["Ga", 0.0, 0.25, 0.1569], ["Ga", 0.25, 0.0, 0.1569], ["Ga", 0.0, 0.75, 0.1569], ["Ga", 0.25, 0.5, 0.1569], ["Ga", 0.5, 0.25, 0.1569], ["Ga", 0.75, 0.0, 0.1569], ["Ga", 0.5, 0.75, 0.1569], ["Ga", 0.75, 0.5, 0.1569], ["Sb", 0.125, 0.125, 0.1177], ["Sb", 0.375, 0.375, 0.1177], ["Sb", 0.125, 0.625, 0.1177], ["Sb", 0.375, 0.875, 0.1177], ["Sb", 0.625, 0.125, 0.1177], ["Sb", 0.875, 0.375, 0.1177], ["Sb", 0.625, 0.625, 0.1177], ["Sb", 0.875, 0.875, 0.1177], ["Ga", 0.0034, 0.996, 0.0778], ["Ga", 0.2423, 0.2589, 0.0805], ["Ga", 0.991, 0.5062, 0.077], ["Ga", 0.2471, 0.7547, 0.0773], ["Ga", 0.5047, 0.9954, 0.0778], ["Ga", 0.7442, 0.2546, 0.0763], ["Ga", 0.4988, 0.5035, 0.078], ["Ga", 0.7524, 0.7476, 0.0777], ["Sb", 0.1238, 0.384, 0.04], ["Sb", 0.3706, 0.1376, 0.043], ["Sb", 0.1251, 0.8762, 0.0356], ["Sb", 0.3798, 0.6374, 0.0387], ["Sb", 0.6155, 0.3836, 0.0361], ["Sb", 0.8728, 0.114, 0.0379], ["Sb", 0.6471, 0.8837, 0.0374], ["Sb", 0.8684, 0.6285, 0.0333], ["Ga", 0.0346, 0.2166, 0.0072], ["Ga", 0.2352, 0.0398, 0.0018], ["Ga", 0.9894, 0.7573, 0.9923], ["Ga", 0.2732, 0.4896, 0.0027], ["Ga", 0.4421, 0.289, 0.999], ["Ga", 0.8167, 0.982, 0.981], ["Ga", 0.5335, 0.7446, 1.0], ["Ga", 0.7143, 0.5366, 0.9915], ["Sr", 0.3469, 0.1805, 0.6948], ["O", 0.4734, 0.8429, 0.9627], ["N", 0.2353, 0.4196, 0.8424], ["O", 0.1169, 0.2021, 0.4732], ["O", 0.0456, 0.0912, 0.9211], ["B", 0.5197, 0.965, 0.8555], ["N", 0.5074, 0.5941, 0.4231], ["Sr", 0.6623, 0.6213, 0.4656], ["N", 0.3508, 0.3886, 0.9769], ["B", 0.2429, 0.3391, 0.8652], ["Sr", 0.1492, 0.1, 0.8617], ["Sr", 0.21, 0.924, 0.7144], ["O", 0.0786, 0.91, 0.621], ["B", 0.3399, 0.3711, 0.7305], ["O", 0.8248, 0.7518, 0.5942], ["O", 0.2854, 0.0456, 0.8136], ["B", 0.4765, 0.6805, 0.6082], ["O", 0.5568, 0.7219, 0.505], ["N", 0.7312, 0.0518, 0.9498], ["Sr", 0.5435, 0.0488, 0.9798], ["N", 0.0096, 0.6074, 0.4806], ["N", 0.9184, 0.5342, 0.7263], ["Sr", 0.7286, 0.9064, 0.6155], ["Sr", 0.1162, 0.4223, 0.6297], ["Sr", 0.4709, 0.0757, 0.7921], ["Sr", 0.7664, 0.2539, 0.9683], ["Sr", 0.5452, 0.4521, 0.7598], ["B", 0.2496, 0.467, 0.5526], ["B", 0.8165, 0.0487, 0.6663], ["B", 0.2347, 0.6766, 0.4604], ["O", 0.5157, 0.7466, 0.7133], ["B", 0.0526, 0.1453, 0.9511], ["O", 0.3461, 0.9907, 0.9704], ["O", 0.0739, 0.5298, 0.9213], ["O", 0.6016, 0.4941, 0.819], ["B", 0.9528, 0.0083, 0.5014], ["O", 0.7324, 0.4424, 0.9548], ["O", 0.8459, 0.354, 0.5139], ["O", 0.0567, 0.4525, 0.4423], ["B", 0.477, 0.6951, 0.4173], ["B", 0.3726, 0.8932, 0.9547], ["N", 0.1198, 0.9035, 0.8758], ["B", 0.4336, 0.0252, 0.6463], ["N", 0.4955, 0.0169, 0.8846], ["O", 0.4491, 0.7964, 0.4143], ["Sr", 0.0134, 0.7663, 0.6585], ["Sr", 0.4199, 0.5151, 0.8534], ["O", 0.9139, 0.8745, 0.9688], ["Sr", 0.8005, 0.5526, 0.6204], ["O", 0.7122, 0.0173, 0.6763], ["Sr", 0.7458, 0.8488, 0.8226], ["Sr", 0.4512, 0.855, 0.4791], ["N", 0.3985, 0.9095, 0.5452], ["B", 0.6164, 0.6488, 0.9366], ["O", 0.5514, 0.9835, 0.441], ["Sr", 0.0114, 0.4154, 0.5487], ["B", 0.2646, 0.9875, 0.7841], ["Sr", 0.0368, 0.0885, 0.641], ["N", 0.1274, 0.1239, 0.9796], ["O", 0.9839, 0.2361, 0.9589], ["O", 0.8783, 0.36, 0.4107], ["O", 0.3096, 0.7124, 0.4825], ["N", 0.8436, 0.6512, 0.6746], ["B", 0.0083, 0.5347, 0.7493], ["O", 0.3489, 0.9493, 0.7628], ["Sr", 0.0472, 0.8298, 0.7938], ["O", 0.5076, 0.0735, 0.6281], ["Sr", 0.679, 0.5167, 0.8777], ["O", 0.1955, 0.7285, 0.5726], ["B", 0.0571, 0.8214, 0.8647], ["O", 0.108, 0.6338, 0.6196], ["B", 0.0863, 0.5426, 0.4612], ["Sr", 0.8191, 0.0114, 0.7397], ["N", 0.2506, 0.2605, 0.8892], ["O", 0.1882, 0.7143, 0.7015], ["O", 0.9697, 0.1086, 0.8349], ["O", 0.7071, 0.6908, 0.9217], ["O", 0.1952, 0.5597, 0.9665], ["O", 0.6817, 0.8806, 0.7526], ["Sr", 0.6411, 0.2326, 0.6653], ["Sr", 0.8733, 0.0564, 0.8898], ["O", 0.1973, 0.5638, 0.464], ["O", 0.2284, 0.2003, 0.4252], ["N", 0.6763, 0.2947, 0.734], ["O", 0.5347, 0.6105, 0.9152], ["O", 0.3705, 0.4846, 0.6489], ["Sr", 0.989, 0.841, 0.5703], ["Sr", 0.2692, 0.8845, 0.6057], ["Sr", 0.3712, 0.6504, 0.6847], ["O", 0.9351, 0.4278, 0.6013], ["O", 0.8747, 0.0665, 0.4886], ["N", 0.1891, 0.5273, 0.573], ["B", 0.9189, 0.5835, 0.497], ["O", 0.1452, 0.2574, 0.6648], ["Sr", 0.4493, 0.2121, 0.9012], ["N", 0.3746, 0.607, 0.7912], ["O", 0.2331, 0.754, 0.8096], ["O", 0.2509, 0.102, 0.5823], ["O", 0.7402, 0.2014, 0.4398], ["O", 0.6425, 0.6188, 0.7738], ["Sr", 0.8209, 0.2668, 0.5947], ["N", 0.1818, 0.7401, 0.4341], ["Sr", 0.5017, 0.7772, 0.7755], ["O", 0.6882, 0.3696, 0.6228], ["Sr", 0.1331, 0.5877, 0.8658], ["N", 0.6024, 0.6345, 0.9741], ["O", 0.4562, 0.3159, 0.6623], ["B", 0.1632, 0.6357, 0.5894], ["B", 0.1085, 0.2173, 0.6955], ["Sr", 0.549, 0.9432, 0.7073], ["B", 0.134, 0.1639, 0.4401], ["N", 0.6789, 0.1375, 0.55], ["Sr", 0.6809, 0.7034, 0.5512], ["O", 0.3078, 0.6553, 0.8801], ["Sr", 0.1167, 0.9064, 0.9396], ["N", 0.9968, 0.7393, 0.8524], ["N", 0.3017, 0.4053, 0.5303], ["B", 0.102, 0.5989, 0.9478], ["Sr", 0.7481, 0.9961, 0.444], ["Sr", 0.2663, 0.3594, 0.4651], ["O", 0.3551, 0.2204, 0.5126], ["O", 0.5289, 0.2322, 0.9626], ["Sr", 0.4738, 0.1171, 0.5668], ["Sr", 0.6377, 0.8886, 0.9138], ["N", 0.033, 0.9446, 0.5115], ["O", 0.9195, 0.1499, 0.7766], ["Sr", 0.0074, 0.8103, 0.4581], ["B", 0.8865, 0.5924, 0.6993], ["Sr", 0.5325, 0.4324, 0.9461], ["N", 0.5276, 0.1343, 0.7318], ["N", 0.0877, 0.2379, 0.5796], ["O", 0.5885, 0.8767, 0.5729], ["O", 0.5323, 0.3839, 0.8883], ["Sr", 0.3505, 0.6592, 0.9374], ["B", 0.7528, 0.0632, 0.5569], ["O", 0.4111, 0.7406, 0.6259], ["N", 0.2883, 0.3028, 0.7505], ["B", 0.3026, 0.68, 0.8006], ["O", 0.3065, 0.8482, 0.9311], ["Sr", 0.1963, 0.0894, 0.518], ["N", 0.8301, 0.559, 0.5147], ["O", 0.3684, 0.3758, 0.4099], ["O", 0.9082, 0.9105, 0.4105], ["N", 0.3613, 0.9809, 0.6667], ["O", 0.9054, 0.9959, 0.6797], ["Sr", 0.8891, 0.7429, 0.9095], ["B", 0.3735, 0.3083, 0.5339], ["B", 0.4068, 0.4118, 0.6727], ["O", 0.042, 0.7953, 0.7306], ["Sr", 0.1195, 0.1775, 0.7657], ["O", 0.4573, 0.308, 0.5568], ["Sr", 0.6547, 0.2501, 0.4972], ["O", 0.8277, 0.1294, 0.6414], ["Sr", 0.9254, 0.2548, 0.4623], ["B", 0.9268, 0.077, 0.804], ["O", 0.0199, 0.4568, 0.7736], ["Sr", 0.2131, 0.4684, 0.7816], ["O", 0.793, 0.8934, 0.8806], ["B", 0.7836, 0.4471, 0.5082], ["O", 0.0962, 0.6127, 0.7468], ["N", 0.3953, 0.4395, 0.7097], ["Sr", 0.5072, 0.4207, 0.6058], ["O", 0.8943, 0.9691, 0.7977], ["Sr", 0.3727, 0.6719, 0.5384], ["Sr", 0.3177, 0.8444, 0.8647], ["O", 0.1541, 0.1151, 0.7056], ["Sr", 0.7057, 0.7122, 0.7237], ["O", 0.1585, 0.9791, 0.7726], ["N", 0.5377, 0.9088, 0.8266], ["Sr", 0.1696, 0.3589, 0.9404], ["N", 0.5365, 0.6189, 0.5881], ["O", 0.0302, 0.262, 0.7155], ["O", 0.6809, 0.4415, 0.4958], ["O", 0.0546, 0.0998, 0.4253], ["B", 0.6022, 0.2142, 0.7351], ["B", 0.4943, 0.8872, 0.5587], ["O", 0.8252, 0.9944, 0.5675], ["B", 0.1079, 0.7074, 0.7257], ["Sr", 0.8793, 0.333, 0.7468], ["B", 0.1726, 0.1743, 0.5829], ["B", 0.6501, 0.5909, 0.8084], ["N", 0.0534, 0.7043, 0.9527], ["O", 0.7779, 0.7722, 0.4434], ["O", 0.6983, 0.6571, 0.8319]]}, "structure_after_r2scan": {"lattice_angstrom": [[12.272, 0.0, 0.0], [0.0, 12.272, 0.0], [0.0, 0.0, 39.096]], "sites_fractional": [["Ga", 0.9924, 0.0159, 0.3883], ["Ga", 0.2881, 0.2624, 0.3869], ["Ga", 0.9836, 0.4497, 0.3974], ["Ga", 0.2283, 0.7453, 0.3915], ["Ga", 0.5092, 0.9548, 0.3972], ["Ga", 0.7579, 0.2732, 0.3984], ["Ga", 0.4538, 0.484, 0.3921], ["Ga", 0.8077, 0.788, 0.3981], ["Sb", 0.127, 0.3629, 0.3533], ["Sb", 0.3955, 0.1073, 0.3559], ["Sb", 0.1269, 0.8883, 0.3529], ["Sb", 0.3537, 0.6219, 0.3503], ["Sb", 0.618, 0.3823, 0.3584], ["Sb", 0.8612, 0.1375, 0.3525], ["Sb", 0.6446, 0.8609, 0.3544], ["Sb", 0.8916, 0.6217, 0.3611], ["Ga", 0.9975, 0.2475, 0.3133], ["Ga", 0.2571, 0.0055, 0.3138], ["Ga", 0.003, 0.7499, 0.3158], ["Ga", 0.2384, 0.4927, 0.312], ["Ga", 0.5073, 0.2493, 0.316], ["Ga", 0.7488, 0.0009, 0.3137], ["Ga", 0.4976, 0.7456, 0.315], ["Ga", 0.7514, 0.5042, 0.3178], ["Sb", 0.125, 0.125, 0.2747], ["Sb", 0.375, 0.375, 0.2747], ["Sb", 0.125, 0.625, 0.2747], ["Sb", 0.375, 0.875, 0.2747], ["Sb", 0.625, 0.125, 0.2747], ["Sb", 0.875, 0.375, 0.2747], ["Sb", 0.625, 0.625, 0.2747], ["Sb", 0.875, 0.875, 0.2747], ["Ga", 0.0, 0.0, 0.2354], ["Ga", 0.25, 0.25, 0.2354], ["Ga", 0.0, 0.5, 0.2354], ["Ga", 0.25, 0.75, 0.2354], ["Ga", 0.5, 0.0, 0.2354], ["Ga", 0.75, 0.25, 0.2354], ["Ga", 0.5, 0.5, 0.2354], ["Ga", 0.75, 0.75, 0.2354], ["Sb", 0.125, 0.375, 0.1962], ["Sb", 0.375, 0.125, 0.1962], ["Sb", 0.125, 0.875, 0.1962], ["Sb", 0.375, 0.625, 0.1962], ["Sb", 0.625, 0.375, 0.1962], ["Sb", 0.875, 0.125, 0.1962], ["Sb", 0.625, 0.875, 0.1962], ["Sb", 0.875, 0.625, 0.1962], ["Ga", 0.0, 0.25, 0.1569], ["Ga", 0.25, 0.0, 0.1569], ["Ga", 0.0, 0.75, 0.1569], ["Ga", 0.25, 0.5, 0.1569], ["Ga", 0.5, 0.25, 0.1569], ["Ga", 0.75, 0.0, 0.1569], ["Ga", 0.5, 0.75, 0.1569], ["Ga", 0.75, 0.5, 0.1569], ["Sb", 0.125, 0.125, 0.1177], ["Sb", 0.375, 0.375, 0.1177], ["Sb", 0.125, 0.625, 0.1177], ["Sb", 0.375, 0.875, 0.1177], ["Sb", 0.625, 0.125, 0.1177], ["Sb", 0.875, 0.375, 0.1177], ["Sb", 0.625, 0.625, 0.1177], ["Sb", 0.875, 0.875, 0.1177], ["Ga", 0.0025, 0.9953, 0.0778], ["Ga", 0.243, 0.2574, 0.0808], ["Ga", 0.9913, 0.5051, 0.0771], ["Ga", 0.2472, 0.7536, 0.0775], ["Ga", 0.5062, 0.9947, 0.0775], ["Ga", 0.7448, 0.2528, 0.0761], ["Ga", 0.4984, 0.5033, 0.0776], ["Ga", 0.754, 0.7453, 0.0777], ["Sb", 0.1202, 0.3775, 0.0403], ["Sb", 0.3674, 0.1318, 0.0429], ["Sb", 0.12, 0.8697, 0.0362], ["Sb", 0.3753, 0.6332, 0.0382], ["Sb", 0.6105, 0.3751, 0.0363], ["Sb", 0.8681, 0.1097, 0.0379], ["Sb", 0.6447, 0.8779, 0.0371], ["Sb", 0.8654, 0.6216, 0.0334], ["Ga", 0.0317, 0.2095, 0.0079], ["Ga", 0.2306, 0.0286, 0.0032], ["Ga", 0.9833, 0.7509, 0.9924], ["Ga", 0.2655, 0.4838, 0.003], ["Ga", 0.4334, 0.2814, 0.9981], ["Ga", 0.804, 0.9693, 0.9815], ["Ga", 0.5303, 0.7363, 0.0003], ["Ga", 0.7105, 0.5236, 0.9926], ["Sr", 0.3518, 0.1697, 0.6955], ["O", 0.4699, 0.8329, 0.9632], ["N", 0.2177, 0.3958, 0.835], ["O", 0.1119, 0.2014, 0.4731], ["O", 0.0511, 0.0867, 0.921], ["B", 0.5022, 0.964, 0.8514], ["N", 0.5023, 0.5927, 0.4237], ["Sr", 0.6616, 0.6194, 0.4643], ["N", 0.3467, 0.3866, 0.9766], ["B", 0.2334, 0.3284, 0.8613], ["Sr", 0.1699, 0.0928, 0.8611], ["Sr", 0.1941, 0.9278, 0.7086], ["O", 0.0844, 0.9149, 0.6137], ["B", 0.3515, 0.3414, 0.7361], ["O", 0.8244, 0.7909, 0.5955], ["O", 0.2741, 0.0443, 0.8075], ["B", 0.4951, 0.6729, 0.6104], ["O", 0.5561, 0.7152, 0.5061], ["N", 0.7169, 0.0398, 0.9511], ["Sr", 0.5321, 0.0375, 0.9795], ["N", 0.9988, 0.611, 0.4766], ["N", 0.8957, 0.5398, 0.7298], ["Sr", 0.7044, 0.9404, 0.6109], ["Sr", 0.0744, 0.4278, 0.6302], ["Sr", 0.4538, 0.0992, 0.7868], ["Sr", 0.7728, 0.2396, 0.9641], ["Sr", 0.5372, 0.4588, 0.7612], ["B", 0.2418, 0.4541, 0.5525], ["B", 0.8252, 0.0421, 0.6618], ["B", 0.2354, 0.6766, 0.4615], ["O", 0.5105, 0.7479, 0.7149], ["B", 0.0537, 0.138, 0.9515], ["O", 0.3337, 0.9727, 0.9701], ["O", 0.0647, 0.5231, 0.92], ["O", 0.592, 0.498, 0.8204], ["B", 0.9631, 0.0096, 0.4965], ["O", 0.7293, 0.431, 0.9555], ["O", 0.8394, 0.3569, 0.5155], ["O", 0.0596, 0.4559, 0.4404], ["B", 0.4723, 0.6934, 0.4168], ["B", 0.3663, 0.8754, 0.9552], ["N", 0.1129, 0.9027, 0.8772], ["B", 0.4345, 0.0186, 0.6421], ["N", 0.4678, 0.9971, 0.8825], ["O", 0.4456, 0.7949, 0.414], ["Sr", 0.9817, 0.7675, 0.646], ["Sr", 0.4069, 0.4889, 0.8504], ["O", 0.9113, 0.8708, 0.9705], ["Sr", 0.7612, 0.5373, 0.6224], ["O", 0.7231, 0.0105, 0.6737], ["Sr", 0.733, 0.8477, 0.8176], ["Sr", 0.451, 0.8519, 0.4784], ["N", 0.3878, 0.9415, 0.5405], ["B", 0.6147, 0.6429, 0.9385], ["O", 0.544, 0.9863, 0.4404], ["Sr", 0.9945, 0.4375, 0.5474], ["B", 0.2601, 0.9813, 0.7785], ["Sr", 0.0452, 0.0971, 0.6374], ["N", 0.1251, 0.1163, 0.9807], ["O", 0.9841, 0.2292, 0.959], ["O", 0.8752, 0.3594, 0.4122], ["O", 0.314, 0.709, 0.4829], ["N", 0.8406, 0.6353, 0.6717], ["B", 0.9872, 0.5508, 0.7525], ["O", 0.3463, 0.9564, 0.7565], ["Sr", 0.0518, 0.812, 0.7935], ["O", 0.5159, 0.0599, 0.6248], ["Sr", 0.6698, 0.513, 0.8786], ["O", 0.2416, 0.6928, 0.5729], ["B", 0.0629, 0.8128, 0.8654], ["O", 0.114, 0.6364, 0.6171], ["B", 0.0815, 0.5472, 0.4598], ["Sr", 0.8648, 0.9666, 0.7355], ["N", 0.2527, 0.2635, 0.8884], ["O", 0.1665, 0.7237, 0.7005], ["O", 0.0002, 0.1045, 0.8278], ["O", 0.7038, 0.6883, 0.9236], ["O", 0.1837, 0.5477, 0.9661], ["O", 0.7035, 0.8699, 0.7491], ["Sr", 0.6422, 0.221, 0.6655], ["Sr", 0.9095, 0.0221, 0.8798], ["O", 0.1912, 0.5677, 0.4663], ["O", 0.2228, 0.1964, 0.4249], ["N", 0.671, 0.3072, 0.7361], ["O", 0.5335, 0.6027, 0.9171], ["O", 0.4173, 0.4965, 0.6569], ["Sr", 0.9681, 0.8855, 0.5661], ["Sr", 0.2704, 0.8579, 0.6044], ["Sr", 0.3652, 0.6586, 0.686], ["O", 0.9074, 0.4423, 0.5986], ["O", 0.8788, 0.0601, 0.485], ["N", 0.1799, 0.5012, 0.5759], ["B", 0.9076, 0.5863, 0.4928], ["O", 0.1064, 0.2681, 0.6659], ["Sr", 0.446, 0.2005, 0.9007], ["N", 0.3604, 0.5831, 0.7875], ["O", 0.2517, 0.7539, 0.8071], ["O", 0.2347, 0.1512, 0.5695], ["O", 0.7288, 0.2033, 0.4392], ["O", 0.625, 0.6331, 0.7777], ["Sr", 0.8205, 0.2633, 0.5888], ["N", 0.1848, 0.7411, 0.4351], ["Sr", 0.4774, 0.7831, 0.7746], ["O", 0.6806, 0.3527, 0.6217], ["Sr", 0.123, 0.562, 0.8629], ["N", 0.6017, 0.6246, 0.9758], ["O", 0.4525, 0.3062, 0.6624], ["B", 0.179, 0.6175, 0.5894], ["B", 0.1012, 0.2296, 0.6988], ["Sr", 0.5706, 0.9421, 0.7089], ["B", 0.1262, 0.1645, 0.4398], ["N", 0.6493, 0.1367, 0.5389], ["Sr", 0.685, 0.7148, 0.5518], ["O", 0.3002, 0.6301, 0.8786], ["Sr", 0.1159, 0.899, 0.9415], ["N", 0.011, 0.7272, 0.8525], ["N", 0.2984, 0.4118, 0.5268], ["B", 0.0921, 0.5906, 0.9471], ["Sr", 0.7415, 0.9991, 0.4426], ["Sr", 0.2526, 0.3624, 0.4631], ["O", 0.3788, 0.242, 0.5041], ["O", 0.5146, 0.2212, 0.9616], ["Sr", 0.4606, 0.131, 0.5653], ["Sr", 0.6362, 0.8855, 0.9105], ["N", 0.0453, 0.9491, 0.507], ["O", 0.923, 0.1295, 0.7721], ["Sr", 0.0059, 0.8127, 0.4549], ["B", 0.878, 0.5849, 0.6989], ["Sr", 0.5307, 0.4215, 0.946], ["N", 0.5374, 0.1362, 0.727], ["N", 0.0485, 0.2468, 0.5818], ["O", 0.5687, 0.8762, 0.5686], ["O", 0.5282, 0.3733, 0.8875], ["Sr", 0.3438, 0.6358, 0.9364], ["B", 0.7306, 0.0722, 0.5465], ["O", 0.4288, 0.7331, 0.6276], ["N", 0.3125, 0.2728, 0.7586], ["B", 0.3005, 0.6647, 0.7981], ["O", 0.3013, 0.8248, 0.9322], ["Sr", 0.2169, 0.075, 0.5115], ["N", 0.8217, 0.5593, 0.5116], ["O", 0.3648, 0.3737, 0.41], ["O", 0.9022, 0.9111, 0.409], ["N", 0.3529, 0.9828, 0.6605], ["O", 0.9183, 0.994, 0.6738], ["Sr", 0.8862, 0.7283, 0.9069], ["B", 0.3799, 0.3225, 0.5289], ["B", 0.4193, 0.4052, 0.6767], ["O", 0.0129, 0.8079, 0.7273], ["Sr", 0.1263, 0.1652, 0.7703], ["O", 0.457, 0.323, 0.5539], ["Sr", 0.6013, 0.2552, 0.4892], ["O", 0.8276, 0.1187, 0.6354], ["Sr", 0.9125, 0.2518, 0.4648], ["B", 0.9393, 0.0644, 0.8006], ["O", 0.0027, 0.4805, 0.7785], ["Sr", 0.1987, 0.4524, 0.7745], ["O", 0.791, 0.8806, 0.8774], ["B", 0.7744, 0.4445, 0.5071], ["O", 0.0723, 0.6308, 0.7468], ["N", 0.3866, 0.4142, 0.7128], ["Sr", 0.5025, 0.4146, 0.6076], ["O", 0.9028, 0.9567, 0.8005], ["Sr", 0.3929, 0.6325, 0.5331], ["Sr", 0.313, 0.8247, 0.8669], ["O", 0.1501, 0.1262, 0.7051], ["Sr", 0.6996, 0.6967, 0.725], ["O", 0.1549, 0.9603, 0.7678], ["N", 0.5317, 0.924, 0.8208], ["Sr", 0.1638, 0.3513, 0.9403], ["N", 0.5611, 0.6115, 0.5917], ["O", 0.0515, 0.2838, 0.7252], ["O", 0.6733, 0.4367, 0.4938], ["O", 0.0448, 0.1036, 0.4248], ["B", 0.6045, 0.2207, 0.7341], ["B", 0.4786, 0.9029, 0.5539], ["O", 0.808, 0.0137, 0.5597], ["B", 0.0815, 0.7206, 0.7231], ["Sr", 0.8774, 0.3319, 0.7512], ["B", 0.1435, 0.2028, 0.5751], ["B", 0.6402, 0.5969, 0.8111], ["N", 0.0449, 0.6961, 0.9527], ["O", 0.7719, 0.7753, 0.443], ["O", 0.6966, 0.6555, 0.8348]]}, "definitions": "The barrier for holes is the channel's valence edge less the insulator's, and that for electrons is the insulator's conduction edge less the channel's. By our own rule, the glass's valence edge passes over one filled level for every 20 anions, which in oxides usually puts it 0.2 to 0.7 eV under the highest, and with nitrogen can put it further. Its conduction edge passes over up to as many empty levels that are spread over fewer than ten atoms.", "run_times": ["r²SCAN and HSE06 on the channel's crystal in our DFT code (8 atoms): 64 s on 16 vCPUs (AMD EPYC).", "melt, quench and vibrations of the glass with PET-MAD, 6 runs (117 atoms): 957 to 3,078 s each on 4 vCPUs (AMD EPYC, Intel Xeon).", "r²SCAN relaxation of the glass in our DFT code, 6 runs (117 atoms): 251 to 1,300 s each on 16 vCPUs (AMD EPYC, Intel Xeon).", "levels of the glass in our DFT code, once with HSE06 and twice with dielectric-dependent PBE0, 6 runs (117 atoms): 230 to 487 s each on 16 vCPUs (AMD EPYC, Intel Xeon).", "melt and quench of the insulator on the channel with PET-MAD, 10 runs (272 atoms): 615 to 1,948 s each on 16 vCPUs (AMD EPYC, Intel Xeon).", "r²SCAN relaxation of the stack in our DFT code, 10 runs (272 atoms): 519 to 1,166 s each on 16 vCPUs (AMD EPYC, Intel Xeon)."]}